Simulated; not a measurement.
{"property": "binding of a point defect to a dislocation", "host": "BAs", "host_structure": "zinc-blende", "dislocation": "30° Shockley partial", "burgers_vector": "1/6⟨112⟩, 1.95 Å long", "line": "⟨110⟩", "glide_plane": "{111}", "core": "B core", "form": "glide set, with its core atoms paired along the line", "defect": "Ni in place of B", "series": ["Substitutes for B, and its vacancy, at the 30° Shockley partial (B core) in BAs, by defect", "Ni in place of B at the dislocations of BAs, by dislocation"], "definition": "The defect's energy in the perfect crystal less that at its best place found at the core, each over the same cell without it, so that a positive value means attraction. The defect is defined by the atoms added and removed, and may take any shape. The main value has the Fermi level at the middle of each method's own gap, and on each side the charge that HSE06 makes stable there, among those found. The cores' own bands keep their filling.", "cell": "A periodic cell of 576 atoms, 13.5 Å long along the line, has two straight dislocations of opposite sign, joined by a ribbon of intrinsic stacking fault. Each lies 16 Å from the nearest other, and the cell was strained to cancel its mean stress, except along the line. The two cores are chemically unlike, and can carry opposite charges, which shifts each one's electrostatic potential. One dislocation takes the defect.", "method": "Plane-wave PAW DFT in our DFT code, at 0 K, with no vibrations or spin–orbit coupling. Every run has a cutoff of 330 eV (the middle of its fade, and below the program's default for many elements), with our DFT code's larger frozen core for As, and Gaussian smearing of 0.01 eV. r²SCAN relaxed the structures, at its own lattice. The values in HSE06 and a dielectric-dependent r²SCAN hybrid (10.7% exact exchange, which is 1/ε∞ in r²SCAN) are single points on those. Each supercell's energy follows our DFT code's search for lower electronic states, magnetic ones included. The reference is a perfect supercell of 576 atoms with the same length along the line. Forces are under 0.02 eV/Å, at the k-point (¼, ¼, ¼). Charged cells have Kumagai and Oba's correction, with r²SCAN's static permittivity (a mean of 9.4), and the two cells are aligned by the potential at the atoms farthest from the cores. A charge counts only where our own test finds its carriers bound to the defect, and not spread through the cell or along a core. A carrier that only a hybrid's own relaxation would trap is missed.", "search": "At the core the learned potential PET-OMat made 62 relaxations, from unlike sites and from random leaps. At each charge of the main search another learned potential relaxed 42 starts. DFT relaxed 10 structures: the lowest of those and some sites picked for their strain or bonding, and at other charges its own lowest. The perfect crystal was searched likewise, with 8 in DFT.", "known_errors": "This kind of calculation missed its small check against measurements. In Si, r²SCAN binds neutral O 44% and neutral B 90% more strongly than measured, and neutral Au 53% more weakly, though measurements average over sites. A weaker check of sites, mostly against images of nitride alloys, passed with 9 of 10: in eight cases in GaN, AlN and diamond (four from one experiment) r²SCAN puts the solute on the observed side of the core, as its size alone would, and in GaN it picks the dislocation that gathers more Al, but not the one that gathers more Mg. Binding energies in other hosts, and the charge levels, are unchecked. In 15 repeats, a cell with 1.8 times the atoms changed r²SCAN's binding by 0.025 eV (3%) on average, and by up to 0.08 eV (20%) for a charged dopant in GaAs. In 5, a longer line changed it by 0.016 eV (1%) on average. In 29 random cases, two searches from different seeds, one twice as wide and neither with exchanges of atoms, gave main values within 0.05 eV in 25. For a vacancy and an interstitial in SiC they differed by 0.6 and 0.7 eV (19 and 66%). In 6 cases the energy at some charge differed by over 0.1 eV, so the other charges and the levels are less sure. On 67 bindings in 14 semiconductors, r²SCAN in VASP differed by 0.024 eV (2%) on average, and at most by 0.18 eV (43%), for Cu in InP. That leaves out five in which VASP ended in another spin state, and those in which it gave no value. In 58 tests of r²SCAN, PBEsol and RPBE on small cells, these settings gave forces within 0.5% of those at 600 eV with the default cores.", "doubts": ["A charged defect's binding here includes the electrostatic potential of a charged line, which depends on the distance to the other core, and in a real crystal on its screening.", "Some of these results are doubtful; see the notes after them."], "charge": {"at_the_core": -1, "in_the_perfect_crystal": -1}, "binding_energy_eV": {"r²SCAN": 1.11, "HSE06": 1.03, "dielectric-dependent r²SCAN hybrid": 0.99}, "agreement": "All find attraction. They span 0.12 eV, or 12% of their mean size.", "second_code": {"about": "r²SCAN single points on the same structures and k-points, in VASP at 520 eV with its own PAW files and from the same starting moments, whose total was held during a warm-up in PBEsol, with the charge −1 on both sides.", "binding_eV": {"VASP": 1.13, "our DFT code": 1.11}}, "by_charge": {"+2": {"r²SCAN at the core": "not calculated", "r²SCAN in the perfect crystal": "4 As at 2.21–2.22 Å, 1.0 μB, and metastable, as freeing carriers to a band gains 0.23 eV"}, "+1": {"r²SCAN at the core": "4 As at 2.24–2.26 Å, 0.0 μB", "r²SCAN in the perfect crystal": "4 As at 2.22–2.23 Å, 2.0 μB", "binding_eV": {"r²SCAN": 1.42, "HSE06": 1.57}}, "0": {"r²SCAN at the core": "4 As at 2.23–2.25 Å, 1.0 μB", "r²SCAN in the perfect crystal": "4 As at 2.22 Å, 3.0 μB", "binding_eV": {"r²SCAN": 1.25, "HSE06": 1.35}}, "−1": {"r²SCAN at the core": "4 As at 2.21–2.26 Å, 0.0 μB", "r²SCAN in the perfect crystal": "4 As at 2.19–2.23 Å, 2.0 μB", "binding_eV": {"r²SCAN": 1.11, "HSE06": 1.03}}, "−2": {"r²SCAN at the core": "not calculated", "r²SCAN in the perfect crystal": "4 As at 2.18–2.21 Å, 1.0 μB"}}, "charge_levels": {"about": "Transitions between the charges that count, in eV above the perfect crystal's valence edge, so with no shallow, hydrogen-like ones. HSE06 has only the charges that r²SCAN makes stable, or nearly so, in or near its gap, at the core or in the crystal. The core's are given only within the window in which the clean core stays neutral, as judged by the clean array's bands and by opening a bond to trap two carriers.", "r²SCAN": {"crystal's_gap": 1.4, "in_the_perfect_crystal": {"0/−1": 0.56, "−1/−2": 1.37}, "window": [0.11, 0.7], "at_the_core": {"+1/0": 0.14}, "binding_eV_with_the_Fermi_level_at_the_window's_ends": [1.28, 1.11]}, "HSE06": {"crystal's_gap": 1.84, "in_the_perfect_crystal": {"0/−1": 0.59, "−1/−2": 1.64}, "window": [0.12, 1.16], "at_the_core": {"+1/0": 0.17, "0/−1": 0.91}, "binding_eV_with_the_Fermi_level_at_the_window's_ends": [1.4, 1.03]}}, "by_place": {"about": "r²SCAN's binding at each unlike place that it relaxed, with the charge 0 there and in the perfect crystal.", "columns": ["x from the core's middle (Å)", "y", "the clean site's volume (% over the crystal's)", "nearest atoms", "binding (eV)"], "rows": [[1.5, -2.5, 6.6, "4 As at 2.23–2.25 Å, with 1 μB, for 3 in the crystal", 1.25], [0.4, 0.3, -7.4, "2 B + 4 As at 2.04–2.59 Å, with 1 μB, for 3 in the crystal", 1.14], [-0.2, 0.4, -8.0, "2 B + 4 As at 2.03–2.62 Å, with 1 μB, for 3 in the crystal", 1.04], [-8.7, 8.5, 0.0, "4 As at 2.22 Å", 0.0, "between the dislocations"]]}, "structures_in_r²SCAN": {"about": "Of the main states. Atoms are given in Å from the guest, with z along the line, and at the core y normal to {111}. The crystal's nearest neighbours are 2.07 Å apart. A Löwdin charge depends on its basis, and suits only a comparison of the two places.", "clean_core": {"period_ang": 6.77, "in_6.77_ang_of_line": {"rings_of_3_4_5_or_7_atoms": {"5": 3}, "atoms_without_their_four_usual_neighbours": {"B bonded to 3 As and 1 B": 2}}, "shortest_and_longest_bonds_ang": {"B–As": [2.0, 2.19], "B–B": [1.82, 1.82]}, "least_and_greatest_bond_angle_deg": [87, 130]}, "at_the_core": {"ang_from_the_core's_middle": 2.9, "side": "away from the extra half-plane (stretched)", "clean_site's_Voronoi_volume_percent_over_the_crystal's": 6.6, "clean_site's_neighbours": {"As": 4}, "electron's_potential_energy_at_the_clean_site_over_the_far_atoms'_eV": -0.07, "nearest_atoms": "4 As at 2.21–2.26 Å", "ang_off_its_site": 0.07, "host_atoms_that_moved_over_0.3_bonds": 0, "Lowdin_charge_e": 0.52, "moment_added_to_the_cell_muB": 0.0, "charge_correction_eV": 0.09, "atoms": ["Ni 0.00 0.00 0.00", "As 1.04 -0.94 -1.71", "As 0.12 2.11 0.63", "As 1.16 -0.72 1.74", "As -2.12 -0.65 -0.45", "B 1.13 2.65 -1.21", "B -3.08 -0.02 1.23", "B 0.05 -0.12 -3.36", "B 3.00 -0.16 -1.57", "B 0.10 -0.04 3.40", "B 1.00 -2.82 1.62", "B -2.03 -2.77 -0.31", "B 1.00 -2.96 -1.80", "As 0.28 1.96 -3.02", "B 3.11 -0.11 1.86", "As -1.95 -0.69 3.02", "B -1.54 2.96 1.51", "B 1.35 2.74 2.13"]}, "in_the_perfect_crystal": {"nearest_atoms": "4 As at 2.19–2.23 Å", "ang_off_its_site": 0.13, "host_atoms_that_moved_over_0.3_bonds": 0, "Lowdin_charge_e": 0.68, "moment_added_to_the_cell_muB": 2.0, "guest's_Hirshfeld_moment_muB": 1.02, "charge_correction_eV": 0.09, "atoms": ["Ni 0.00 0.00 0.00", "As 1.00 -0.91 1.73", "As -0.09 2.19 -0.15", "As 0.96 -0.81 -1.84", "As -2.08 -0.81 -0.10", "B -0.03 -0.11 3.32", "B -1.04 2.73 1.59", "B 1.90 2.73 -0.11", "B 2.90 -0.11 1.63", "B -3.00 -0.09 1.60", "B 2.89 -0.10 -1.80", "B -1.05 2.77 -1.83", "B -0.04 -0.09 -3.48", "B -3.00 -0.09 -1.78", "B 0.96 -2.93 1.66", "B -2.02 -2.86 -0.09", "B 0.94 -2.87 -1.80"]}}, "notes_on_the_results": {"doubts": ["In r²SCAN the clean cell would itself take up charge at that Fermi level, so the neutral line isn't the true reference there."]}, "run_times": ["r²SCAN relaxation of the host alone in the dipole's cell, with a search for lower electronic states, in our DFT code (576 atoms): 33 s on one H100.", "a search of a defect's sites and shapes, with the learned potential PET-OMat, 2 runs (576 atoms): 203 to 347 s each on 16 vCPUs (AMD EPYC 9755).", "r²SCAN relaxation of the defect in the dipole's cell, with a search for lower electronic states, in our DFT code, 10 runs (576 atoms): 36 to 58 s each on one H100.", "relaxations with a learned potential, and not DFT, 8 runs (576 atoms): 4 to 11 s each on one shared H100.", "HSE06 single point of the defect in the dipole's cell, with a search for lower electronic states, in our DFT code, 3 runs (576 atoms): 72 to 132 s each on one H100.", "HSE06 single point of the host alone in the dipole's cell, with a search for lower electronic states, in our DFT code (576 atoms): 39 s on one H100.", "r²SCAN relaxation of carriers that the clean core traps, in the dipole's cell, with a search for lower electronic states, in our DFT code, 2 runs (576 atoms): 32 to 42 s each on one H100.", "dielectric-dependent r²SCAN hybrid single point of the defect in the dipole's cell, with a search for lower electronic states, in our DFT code (576 atoms): 124 s on one H100.", "dielectric-dependent r²SCAN hybrid single point of the host alone in the dipole's cell, with a search for lower electronic states, in our DFT code (576 atoms): 48 s on one H100.", "r²SCAN relaxation of the host alone in the perfect supercell, with a search for lower electronic states, in our DFT code (576 atoms): 20 s on one H100.", "r²SCAN relaxation of the defect in the perfect supercell, with a search for lower electronic states, in our DFT code, 8 runs (576 atoms): 37 to 64 s each on one H100.", "HSE06 single point of the defect in the perfect supercell, with a search for lower electronic states, in our DFT code, 5 runs (576 atoms): 53 to 102 s each on one H100.", "HSE06 single point of the host alone in the perfect supercell, with a search for lower electronic states, in our DFT code (576 atoms): 38 s on one H100.", "dielectric-dependent r²SCAN hybrid single point of the defect in the perfect supercell, with a search for lower electronic states, in our DFT code (576 atoms): 136 s on one H100.", "dielectric-dependent r²SCAN hybrid single point of the host alone in the perfect supercell, with a search for lower electronic states, in our DFT code (576 atoms): 47 s on one H100."]}